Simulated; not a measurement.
{"formula": "C8H24La2O20P4", "space_group": "P-1", "property": "effective masses", "method": {"name": "r²SCAN+rVV10 without spin–orbit coupling or phonons, as the bare bands' conductivity masses, averaged over each edge's carriers at 300 K", "program": "The DFT code and BoltzTraP2 26.3.1"}, "notes": ["A carrier's mass is the harmonic mean over directions.", "The distance to the next band is the least at one k-point, among the states within 0.1 eV of the edge.", "A density-of-states mass gives the effective density of states at 300 K, and can lie under the conductivity mass where a band isn't parabolic.", "Values are capped at 50 mₑ. A heavier mass is only rough, and the interpolation's noise can make it far too light.", "Coordinates of k are in the reciprocal axes of the conventional cell.", "The remaining notes are on the crystal's structure and ground state.", "The gap in r²SCAN+rVV10 is typically 20 to 30% too narrow, by our tests."], "caution": "Some of these results are doubtful; see the notes after them.", "values": {"electron_mass_mₑ": 9.5, "electron_masses_by_direction_mₑ": {"at 14° from a": 6.5, "at 10° from the normal to the ac plane": 11, "at 10° from c": 13}, "electron_mass_within_layers_mₑ": 8.6, "electron_density_of_states_mass_mₑ": 6.1, "effective_density_of_conduction_states_at_300_K_per_cm3": 3.7e+20, "conduction_bottom_at": "zone-boundary point k = (0, 0.5, −0.5)", "distance_to_the_next_conduction_band_eV": 0.08, "hole_mass_mₑ": 41, "hole_masses_by_direction_mₑ": {"at 2° from [111]": 15, "at 10° from [1−11]": "over 50", "at 30° from [10−1]": "over 50"}, "hole_mass_within_layers_mₑ": 29, "hole_density_of_states_mass_mₑ": 15, "effective_density_of_valence_states_at_300_K_per_cm3": 1.4e+21, "valence_top_at": "Γ", "distance_to_the_next_valence_band_eV": 0.59}, "structure": {"cell": {"a": 6.216, "b": 9.733, "c": 10.36, "alpha": 98.67, "beta": 103.69, "gamma": 108.49}, "sites": [["La", "2i", 0.2371, 0.0268, 0.339], ["H", "2i", 0.0905, 0.6762, 0.7957], ["H", "2i", 0.1078, 0.3627, 0.343], ["H", "2i", 0.2155, 0.2271, 0.1024], ["H", "2i", 0.092, 0.5179, 0.6603], ["H", "2i", 0.0902, 0.3351, 0.8599], ["H", "2i", 0.1604, 0.4918, 0.0863], ["H", "2i", 0.2708, 0.9152, 0.8729], ["H", "2i", 0.2548, 0.7746, 0.5237], ["H", "2i", 0.3188, 0.8512, 1.0043], ["H", "2i", 0.4178, 0.1626, 0.1171], ["H", "2i", 0.3477, 0.6655, 0.5978], ["H", "2i", 0.4087, 0.6355, 0.2983], ["C", "2i", 0.2708, 0.4065, 0.9205], ["C", "2i", 0.3096, 0.4957, 0.0482], ["C", "2i", 0.4311, 0.3169, 0.7321], ["C", "2i", 0.4616, 0.41, 0.8701], ["P", "2i", 0.1826, 0.3139, 0.5961], ["P", "2i", 0.4073, 0.1255, 0.733], ["O", "2i", 0.0356, 0.4095, 0.2761], ["O", "2i", 0.0475, 0.7793, 0.3819], ["O", "2i", 0.1903, 0.0487, 0.7763], ["O", "2i", 0.2075, 0.2598, 0.4572], ["O", "2i", 0.1993, 0.4793, 0.6102], ["O", "2i", 0.2669, 0.1527, 0.1375], ["O", "2i", 0.3051, 0.8328, 0.9055], ["O", "2i", 0.3617, 0.8747, 0.1735], ["O", "2i", 0.3672, 0.7699, 0.6058], ["O", "2i", 0.388, 0.0534, 0.5861]], "relaxed_in": "r²SCAN+rVV10", "starting_structure": "a measured one from the Crystallography Open Database"}, "ground_state": {"method": "r²SCAN+rVV10", "program": "dft", "energy_above_hull_meV_per_atom": 81, "magnetic_order": "none"}, "notes_on_the_results": {"notes": ["Holes, whose edge lies at Γ: 15.3 mₑ at 2° from [111], 180 at 10° from [1−11] and 400 at 30° from [10−1], with a harmonic mean of 40.9. Within the layers the mass runs from 15.3 mₑ at 2° from [111] to 290 along a, with a harmonic mean of 29.1, or 23.5 with the heavier counted as 50. Their density-of-states mass, with all bands and valleys, is 14.7 mₑ. At the edge's own wavevector, the next band lies 0.69 eV lower. Among the states within 0.1 eV of the edge, that vertical distance falls to about 0.59 eV."], "on_the_method": {"known_error": "We have no test on bands as narrow as its electrons' and holes', whose masses depend strongly on the functional, and whose real carriers often hop as small polarons."}}, "run_times": {"this_property": ["r²SCAN+rVV10 single point with band energies, 4 runs (58 atoms, 24 k-points): from 25 s (bands at 58 k-points) to 62 s (bands at 320 k-points) on 16 vCPUs (AMD EPYC), summing to 3.2 min.", "BoltzTraP2, band interpolation and Boltzmann transport (58 atoms, 5 bands, 168 irreducible k-points): 3 s on 4 vCPUs (Intel Xeon).", "Together these used 51 vCPU-minutes."]}}